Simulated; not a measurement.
{"formula": "Y3PtGe3", "space_group": "C2/m", "property": "optical response and colour of a metal", "method": {"name": "r²SCAN", "program": "dft", "known_error": "In our tests on 21 metals, its reflectance near 633 nm missed the measured one by 4 percentage points in the median, but by 19 to 28 in copper, TiN and AuAl₂, and in an earlier test by 38 in VN."}, "notes": ["The spectrum is that of independent particles, without local fields or spin–orbit coupling. The free electrons' damping isn't calculated, but taken as 0.1 eV. The transitions between bands are smeared by 0.1 eV, and their lifetimes, which would smooth peaks and dips, are left out.", "A reflectance is a flat surface's at normal incidence, and the colour is that of its mirror reflection in daylight. They and ε are means over polarisations. The film is free-standing and has that mean ε, and the sunlight is AM1.5G. The sphere is far smaller than the wavelength, and a value for a range is a mean over photon energy.", "The lowest plasmon is taken as the first energy at which ε₁ rises through zero with an ε₂ under 2, or under 5 if that zero is sharp. The strongest peak of energy loss can lie far higher. Over 8 eV ε₁ often grazes zero, so the plasmon can be many eV wide, and another zero could have counted. Its energy hasn't been tested against measurement."], "structure": {"cell": {"a": 10.58, "b": 4.307, "c": 14.005, "beta": 110.15}, "sites": [["Y", "4i", 0.0351, 0, 0.3794], ["Y", "4i", 0.101, 0, 0.9239], ["Y", "4i", 0.2445, 0, 0.2279], ["Pt", "4i", 0.2481, 0, 0.6118], ["Ge", "4i", 0.3659, 0, 0.4611], ["Ge", "4i", 0.3775, 0, 0.9245], ["Ge", "4i", 0.4676, 0, 0.7701]], "relaxed_in": "r²SCAN", "starting_structure": "a calculated one from the Alexandria database"}, "values": {"unscreened_plasma_energy_of_free_electrons_eV": 2.57, "least_unscreened_plasma_energy_over_polarisations_eV": 2.2, "polarisation_of_plasmon_and_onset": "in the direction in which the crystal conducts best", "lowest_plasmon_eV": 15.2, "interband_onset_eV": null, "reflectance_percent": {"450 nm": 43, "550 nm": 43, "633 nm": 43, "650 nm": 43}, "permittivity_at_633_nm": {"ε1": 6.0, "ε2": 14}, "interband_ε2": {"0.5 eV": 38, "0.75 eV": 42, "1 eV": 30, "1.25 eV": 16, "1.5 eV": 13, "2 eV": 14, "3 eV": 15, "5 eV": 9.4}, "colour_CIELAB": {"L*": 72, "a*": -1, "b*": 0, "C*": 1}, "sunlight_absorbed_by_an_opaque_piece_percent": 51, "daylight_through_a_10_nm_film_percent": 31, "width_of_hyperbolic_range_eV": 0.0, "absorption_of_a_small_sphere_in_water_um2_per_um3": {"400 to 700 nm": 13, "700 to 1350 nm": 7.3}, "mean_interband_ε2_from_800_to_2500_nm": 27}, "ground_state": {"method": "r²SCAN", "program": "dft", "energy_above_hull_meV_per_atom": 13, "magnetic_order": "none"}, "notes_on_the_results": {"notes": ["The free electrons' plasma energy is 2.57 eV (2.9 at 10° from a, 2.6 along b and 2.2 nearly perpendicular to the ab plane). The plasmon is given for light polarised in the direction in which the crystal conducts best. That polarisation's ε₁ first rises through zero at 0.54 eV, but with an ε₂ of 38 that is too damped to count as a plasmon. The lowest zero that is sharp, or has little loss, is the plasmon at 15.20 eV.", "For light polarised in the direction in which the crystal conducts best, the ε₂ of the transitions between bands is already over 1 at 0.3 eV, the lowest energy that is looked at, so no onset is given. A clear window, in which it stays under 1 just above the plasmon, is looked for only where the plasmon lies under 5 eV.", "At 633 nm, depending on the polarisation, the reflectance runs from 38 to 46%, a contrast of 7 points by the unrounded values.", "The absorption of a small sphere of it in water has no strong, clear peak between 0.5 and 5 eV, but rises to 50 μm² per μm³ by 5 eV. The sphere's plasmon needs ε₁ near −3.5 and a small ε₂.", "From 0.50 eV to 1.47 eV, ε₁ is negative for one polarisation and positive for another, and that is the widest of several such stretches. But to count as hyperbolic it has to be larger in size than ε₂ in both, and no such range is 0.05 eV wide. Within that stretch it comes nearest at 0.83 eV, where ε is −23 + 54i at 5° from c and 17 + 41i nearly perpendicular to the bc plane."]}, "run_times": {"this_property": ["r²SCAN single point with independent-particle optics (14 atoms, 225 k-points, 219 bands, k·p interpolation between the k-points): 2.6 min on 16 vCPUs (AMD EPYC)."]}}